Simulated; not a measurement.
{"formula": "GdFe2GeP", "space_group": "I4mm", "property": "magnetic ground state among collinear orders", "method": {"name": "r²SCAN", "program": "dft", "known_error": "On metals of V to Ni other than oxides and halides in our tests, it told rightly whether a magnet has a net moment or is an antiferromagnet in 82 of 96, made strong magnets' net moments 14% too large on average, and gave moments to 13 of 22 that have no magnetic order. Its competing phases and elements may have used any of our builds. Put on one zero, their energies agreed within 0.13 meV per atom in nine of ten, but about one magnetic run in fifty ended in another state."}, "notes": ["The moments are spins alone, and a site's is that within a sphere whose radius is about 0.4 of its atom's shortest bond.", "r²SCAN puts the magnetic metals Cr, Fe and Co too low in energy beside many of their compounds, so one that has been made can seem unstable, most of all where that element is among its competing phases.", "Plain r²SCAN's moments in the antiferromagnetic metals that we tested were about right where the measured ones are large, but 1 to 2 μB too high where those are about 2 μB or less. Plain r²SCAN also gives moments, small or large, to many metals that have no magnetic order."], "caution": "Some of these results are doubtful; see the notes after them.", "structure": {"cell": {"a": 3.938, "c": 10.166}, "sites": [["Gd", "2a", 0, 0, 0], ["Fe", "4b", 0, 0.5, 0.2373], ["Ge", "2a", 0, 0, 0.3719], ["P", "2a", 0, 0, 0.6239]], "relaxed_in": "r²SCAN", "starting_structure": "a calculated one from the Open Quantum Materials Database"}, "values": {"magnetic_order": "antiferromagnetic", "kind_of_order_is_decided_in_this_method": true, "net_moment_μB_per_formula_unit": 0.0, "site_moments_μB": {"Gd": [7.06, -7.06], "Fe": [2.3, -2.3]}, "list_of_orders": [{"order": "Fe opposed to Gd (spins opposed in none of the Fe–Fe pairs at 2.74 Å, none at 5.26 Å and all of the Fe–Gd pairs at 3.18 Å)", "energy_meV_per_magnetic_atom": -9.6}, {"order": "spins opposed in none of the Fe–Fe pairs at 2.74 Å, all at 5.26 Å and all of the Fe–Gd pairs at 3.18 Å", "energy_meV_per_magnetic_atom": -6.0}, {"order": "parallel spins", "energy_meV_per_magnetic_atom": 0}, {"order": "the ground state's order (spins opposed in half of the Fe–Fe pairs at 2.74 Å, all at 5.26 Å and half of the Fe–Gd pairs at 3.18 Å)", "energy_meV_per_magnetic_atom": 19.4}, {"order": "spins opposed in all of the Fe–Fe pairs at 2.74 Å, none at 5.26 Å and half of the Fe–Gd pairs at 3.18 Å", "energy_meV_per_magnetic_atom": 88}]}, "ground_state": {"method": "r²SCAN", "program": "dft", "energy_above_hull_meV_per_atom": 119}, "notes_on_the_results": {"notes": ["By their coarse meshes of k-points, the list's energies can be several meV off.", "Fe spins are opposed in half of the Fe–Fe pairs at 2.78 Å and in all at 3.94 Å. Gd spins are opposed in all of the Gd–Gd pairs at 3.94 Å and in none at 5.57 Å.", "This is the lowest state found from nine collinear starts. The list's distances and energies, per Gd or Fe atom, are from rougher runs with fewer k-points, on the structure relaxed from parallel spins. With the two compared states relaxed and with the full k-points, this state lies 16.2 meV per Gd or Fe atom below parallel spins. The order that is lowest in the list ends 5.4 meV per Gd or Fe atom above this one. The list leaves out further states, from +6.5 up.", "In its magnetic order, a distortion strains the crystal by up to 1.5% and shifts atoms by up to 0.01 Å, which is averaged out in the structure that is given."]}}